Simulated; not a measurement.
{"title": "Infrared bands before and after a step. SiHCl₃(g) → SiHCl₂* + Cl*, at two bonded surface atoms (bare Ge and bare Ge) on otherwise H-covered Si(110)", "sort": "dissociative adsorption", "process": "epitaxy on Si from the vapour, or its doping, pretreatment or contamination", "equation": "SiHCl₃(g) → SiHCl₂* + Cl*", "surface": "H-covered Si(110): unreconstructed. Each dangling bond bears H, except at the reacting site. The site is two bonded surface atoms (Ge and Ge), which are bare. What it costs to uncover a site isn't counted. In the equation, * marks a group on the surface.", "molecules": ["trichlorosilane"], "series": [{"series": "dissociative adsorption, as the site's atoms change (reaction: SiHCl₃(g) → SiHCl₂* + Cl*; crystal: Si; face: (110); cover of the other sites: H; site: two bonded surface atoms)", "what_changes": "the site's atoms", "here": "at two bonded surface atoms (bare Ge and bare Ge)"}, {"series": "dissociative adsorption, as the face changes (reaction: SiHCl₃(g) → SiHCl₂* + Cl*; crystal: Si; cover of the other sites: H; site's atoms: Ge and Ge)", "what_changes": "the face", "here": "(110), at two bonded surface atoms (bare Ge and bare Ge)"}, {"series": "dissociative adsorption, as the reaction changes (crystal: Si; face: (110); cover of the other sites: H; at two bonded surface atoms (bare Ge and bare Ge))", "what_changes": "the reaction", "here": "SiHCl₃(g) → SiHCl₂* + Cl*"}], "method": {"structures": "The slab has 5 atomic layers, and was built at the bulk's r²SCAN+rVV10 lattice constants. Its lowest layer is held, as is the underside's ending of H. The top's reconstruction and cover were chosen, and weren't tested against others. A learned potential (or in a few steps a rule) proposed the step's product, and r²SCAN+rVV10 in our DFT code relaxed it and the surface before the step. Lower forms may exist. The periodic cell is 11.53 by 10.87 Å at 90°, with about 10 Å of vacuum along z. For this record each method relaxed all but the 24 held atoms again, in that same cell, by our quasi-Newton optimiser on VASP's forces, to 0.015 eV/Å unless a doubt says otherwise.", "dft": "Plane-wave PAW DFT in VASP 6.6.1, with a cutoff of 520 eV, a 2×2 mesh of k-points shifted from Γ by 0.5 and 0.5 of a step, Gaussian smearing of 0.02 eV, a dipole correction, and no spin unless a note says so. A value is r²SCAN+rVV10's unless it names another method.", "vibrations": "Each method's force constants are from central differences of its forces, at ±0.03 Å, or ±0.015 Å for an H on C, N, O, F or another H. Only the atoms whose positions are listed move: the added and the reacting groups, some other groups whose bond to H the step stretches, shortens or turns, and some of the atoms that hold them. The others are held in place, and atoms that a translation of the slab relates share their constants.", "bands": "A band gathers nearby modes with one assignment, and gives their summed intensity and their mean wavenumber, weighted by the intensities of r²SCAN+rVV10's modes. Another method's modes, and those with every moving H replaced by D, are matched by overlap, and left out where that is poor. Modes under 300 cm⁻¹ aren't given, nor the slab's own, nor most that are dark because like groups move out of phase. A band's coupling is the kinetic energy that the held neighbours would have as free masses, as a share of its own. It's stated from 4%, where the band is less sure, and the band is left out from 8%, or from 30% for a ligand's own motion. Some that are given still lie among the slab's own phonons, and would mix with them.", "assignments": "Our code makes the assignments, by each bond's share of the potential energy and the bends' kinetic energies. Shares are rough for bends, and for bonds in a ring or a bridge, so a name with a share under half is unsure too. “On” lists a group's bonded neighbours, and a dash says nothing of a bond's order. Symmetric and antisymmetric compare a bridge's bonds to like atoms, and otherwise the like bonds of the atom that is named first. A force constant is the Cartesian one between the bond's two atoms, along the bond, and not a valence one.", "intensities": "An intensity is the usual double-harmonic one, per mole of cells, for only the named directions of the field. The normal one is from the slope of the whole cell's dipole, so it includes the slab's screening, and is that for a field in the vacuum. That slope is found from the forces in fields of ±0.1 V/Å. The in-plane one sums both directions, from PBEsol's Born charges by perturbation theory, with no dipole correction. These are rough on so few k-points, and what their sum misses zero by is taken off the slab's own heavy atoms. ", "anharmonicity": "“With anharmonicity” is an estimate for stretches of H, which takes each bond as a Morse oscillator whose exponent is from DFT's forces at ±0.06 Å, with one exponent for all of a carbon's H. It's rough for hydrogen-bonded groups."}, "known_errors": ["Against 31 measured bands of groups on semiconductors, r²SCAN+rVV10's wavenumbers (with anharmonicity for stretches of H, and otherwise harmonic) are a median 0.6% off, or 12 cm⁻¹, with 12 too high. 30 are within 6%, and the worst is 7% off. Of 23 differences of 20 cm⁻¹ or more between like bands, 23 have the right sign, and their median error is 30%. That passed our marks, which were a median of 2.5%, nine in ten within 6%, four signs in five, and differences to 50%.", "Intensities weren't checked on surfaces. In 21 measured bands of 8 small gases, r²SCAN+rVV10's are a median 18% off, and lie between 0.7 and 1.6 times the measured ones, which are themselves unsure by 10 to 20%.", "On 10 structures, letting one more shell of atoms move moved the bands above 1200 cm⁻¹ by a median of under 0.1% (at most 0.9%), and moved or split the lower ones by a median 0.7% (at most 7.4%). The former's intensities of over 10 km/mol changed by a median of under 1% (at most 87%).", "On 10 structures, a cutoff of 800 eV with finer grids (or on a metal a finer k-mesh and semicore shells) moved the bands above 1200 cm⁻¹ by a median 0.4% (at most 0.9%), and moved or split the lower ones by a median 0.2% (at most 2.1%). The former's intensities of over 10 km/mol changed by a median 3% (at most 25%).", "Wavenumbers are unscaled, and are for this one structure at rest, with its periodic images moving in phase. Overtones, Fermi resonances, line widths, temperature, other conformers and sites, and coupling to groups that are held are all left out."], "before_the_step": {"moving_atoms": "Si₃H₃", "modes_given": "9 of 18", "bands": [{"assignment": "Si–H stretch of SiH on three Si", "at": "Si10 Si11", "modes": 2, "harmonic_per_cm": {"r²SCAN+rVV10": 2155, "rev-vdW-DF2": 2077, "PBEsol": 2085}, "with_anharmonicity_per_cm": 2076, "harmonic_with_D_per_cm": 1550, "bond_Å": {"r²SCAN+rVV10": 1.493, "rev-vdW-DF2": 1.506, "PBEsol": 1.508}, "force_constant_eV_per_Å2": 15.9}, {"assignment": "Si–H stretch of SiH on Ge and two Si", "at": "Si4", "modes": 1, "harmonic_per_cm": {"r²SCAN+rVV10": 2130, "rev-vdW-DF2": 2049, "PBEsol": 2061}, "with_anharmonicity_per_cm": 2049, "harmonic_with_D_per_cm": 1532, "bond_Å": {"r²SCAN+rVV10": 1.497, "rev-vdW-DF2": 1.511, "PBEsol": 1.513}, "force_constant_eV_per_Å2": 15.6}, {"assignment": "bend of SiH on three Si", "at": "Si10 Si11", "modes": 4, "harmonic_per_cm": {"r²SCAN+rVV10": 623, "rev-vdW-DF2": 600, "PBEsol": 585}, "range_per_cm": [614, 633], "harmonic_with_D_per_cm": 465}, {"assignment": "bend of SiH on Ge and two Si", "at": "Si4", "modes": 2, "harmonic_per_cm": {"r²SCAN+rVV10": 618, "rev-vdW-DF2": 594, "PBEsol": 581}, "range_per_cm": [609, 640], "harmonic_with_D_per_cm": 458, "normal_intensity_km_per_mol": {"r²SCAN+rVV10": 1.0, "rev-vdW-DF2": 0.9, "PBEsol": 0.5}}], "agreement": "rev-vdW-DF2's wavenumbers lie a mean 3.7% below r²SCAN+rVV10's, and it agrees on the order of 1 of 1 pair of bands 20 to 200 cm⁻¹ apart. PBEsol's wavenumbers lie a mean 4.6% below r²SCAN+rVV10's, and it agrees on the order of 1 of 1 pair of bands 20 to 200 cm⁻¹ apart.", "positions_Å": "Si4 1.92 2.67 13.63; Si10 1.92 -2.72 13.63; Si11 5.77 -2.73 13.62; H75 1.83 3.59 14.81; H80 1.90 -1.88 14.86; H81 5.78 -1.87 14.84"}, "after_the_step": {"moving_atoms": "Ge₂Si₄H₄Cl₃", "modes_given": "16 of 39", "bands": [{"assignment": "Si–H stretch of SiH on two Cl and Ge", "at": "Si83", "modes": 1, "harmonic_per_cm": {"r²SCAN+rVV10": 2253, "rev-vdW-DF2": 2175, "PBEsol": 2166}, "with_anharmonicity_per_cm": 2173, "harmonic_with_D_per_cm": 1621, "normal_intensity_km_per_mol": {"r²SCAN+rVV10": 0.0, "rev-vdW-DF2": 0.0, "PBEsol": 0.0}, "bond_Å": {"r²SCAN+rVV10": 1.473, "rev-vdW-DF2": 1.486, "PBEsol": 1.491}, "force_constant_eV_per_Å2": 17.7}, {"assignment": "Si–H stretch of SiH on three Si", "at": "Si10 Si11", "modes": 2, "harmonic_per_cm": {"r²SCAN+rVV10": 2186, "rev-vdW-DF2": 2111, "PBEsol": 2113}, "with_anharmonicity_per_cm": 2109, "harmonic_with_D_per_cm": 1572, "bond_Å": {"r²SCAN+rVV10": 1.488, "rev-vdW-DF2": 1.501, "PBEsol": 1.504}, "force_constant_eV_per_Å2": 16.4}, {"assignment": "Si–H stretch of SiH on Ge and two Si", "at": "Si4", "modes": 1, "harmonic_per_cm": {"r²SCAN+rVV10": 2183, "rev-vdW-DF2": 2106, "PBEsol": 2110}, "with_anharmonicity_per_cm": 2105, "harmonic_with_D_per_cm": 1570, "bond_Å": {"r²SCAN+rVV10": 1.489, "rev-vdW-DF2": 1.502, "PBEsol": 1.504}, "force_constant_eV_per_Å2": 16.4}, {"assignment": "bend of SiH on two Cl and Ge", "at": "Si83", "modes": 1, "harmonic_per_cm": {"r²SCAN+rVV10": 803, "rev-vdW-DF2": 763, "PBEsol": 741}, "harmonic_with_D_per_cm": 591, "normal_intensity_km_per_mol": {"r²SCAN+rVV10": 0.8, "rev-vdW-DF2": 1.3, "PBEsol": 0.5}}, {"assignment": "bend of SiH on two Cl and Ge", "at": "Si83", "modes": 1, "harmonic_per_cm": {"r²SCAN+rVV10": 747, "rev-vdW-DF2": 713, "PBEsol": 698}, "harmonic_with_D_per_cm": 560}, {"assignment": "bend of SiH on Ge and two Si", "at": "Si4", "share_percent": 79, "mixed_with": "bend of SiH on three Si (18%)", "modes": 2, "harmonic_per_cm": {"r²SCAN+rVV10": 631, "rev-vdW-DF2": 606, "PBEsol": 591}, "range_per_cm": [617, 631], "harmonic_with_D_per_cm": 476, "normal_intensity_km_per_mol": {"r²SCAN+rVV10": 0.1, "rev-vdW-DF2": 0.3, "PBEsol": 1.6}}, {"assignment": "bend of SiH on three Si", "at": "Si10 Si11", "modes": 4, "harmonic_per_cm": {"r²SCAN+rVV10": 624, "rev-vdW-DF2": 601, "PBEsol": 584}, "range_per_cm": [607, 645], "harmonic_with_D_per_cm": 465}, {"assignment": "antisymmetric Si–Cl stretch of Cl on Si", "at": "Cl85 Cl86", "modes": 1, "harmonic_per_cm": {"r²SCAN+rVV10": 567, "rev-vdW-DF2": 542, "PBEsol": 555}, "harmonic_with_D_per_cm": 551, "normal_intensity_km_per_mol": {"r²SCAN+rVV10": 0.2, "rev-vdW-DF2": 0.2, "PBEsol": 0.1}, "bond_Å": {"r²SCAN+rVV10": 2.049, "rev-vdW-DF2": 2.068, "PBEsol": 2.057}, "force_constant_eV_per_Å2": 14.8}, {"assignment": "symmetric Si–Cl stretch of Cl on Si", "at": "Cl85 Cl86", "modes": 1, "harmonic_per_cm": {"r²SCAN+rVV10": 520, "rev-vdW-DF2": 497, "PBEsol": 509}, "harmonic_with_D_per_cm": 511, "bond_Å": {"r²SCAN+rVV10": 2.05, "rev-vdW-DF2": 2.069, "PBEsol": 2.058}, "force_constant_eV_per_Å2": 14.7}, {"assignment": "Ge–Cl stretch of Cl on Ge", "at": "Cl84", "modes": 1, "harmonic_per_cm": {"r²SCAN+rVV10": 366, "rev-vdW-DF2": 349, "PBEsol": 358}, "harmonic_with_D_per_cm": 363, "bond_Å": {"r²SCAN+rVV10": 2.203, "rev-vdW-DF2": 2.222, "PBEsol": 2.202}, "force_constant_eV_per_Å2": 10.6}, {"assignment": "Ge–Si stretch of SiH on two Cl and Ge", "at": "Si83", "share_percent": 67, "modes": 1, "harmonic_per_cm": {"r²SCAN+rVV10": 331, "rev-vdW-DF2": 316, "PBEsol": 321}, "harmonic_with_D_per_cm": 321, "normal_intensity_km_per_mol": {"r²SCAN+rVV10": 0.0, "rev-vdW-DF2": 0.0, "PBEsol": 0.0}, "bond_Å": {"r²SCAN+rVV10": 2.403, "rev-vdW-DF2": 2.42, "PBEsol": 2.404}, "force_constant_eV_per_Å2": 7.8}], "agreement": "rev-vdW-DF2's wavenumbers lie a mean 4.1% below r²SCAN+rVV10's, and it agrees on the order of 16 of 16 pairs of bands 20 to 200 cm⁻¹ apart. PBEsol's wavenumbers lie a mean 4.3% below r²SCAN+rVV10's, and it agrees on the order of 16 of 16 pairs of bands 20 to 200 cm⁻¹ apart.", "positions_Å": "Ge2 3.81 1.43 13.59; Si4 1.84 2.76 13.63; Ge5 5.82 2.78 13.72; Si10 1.90 -2.74 13.63; Si11 5.79 -2.77 13.66; H75 1.83 3.64 14.83; H80 1.83 -1.89 14.85; H81 5.85 -1.92 14.88; Si83 5.79 3.89 15.86; Cl84 3.82 0.14 15.37; Cl85 4.06 3.46 16.87; Cl86 7.37 3.16 16.95; H87 5.90 5.35 15.84"}, "difference_spectrum": {"about": "r²SCAN+rVV10's harmonic spectrum of the moving groups alone, after the step less before, for a field along the normal, with Gaussian lines 20 cm⁻¹ wide at half height. These are its largest peaks above 950 cm⁻¹ that come from the bands given, each as the km/mol of one line of the same height. A band that only shifts makes a loss beside a gain, though one of the two can be too low or too weak to be listed. Gases aren't included. Nor are any groups that were held, whose intensities can change by as much or more, as an adsorbate screens or turns them.", "peaks": [{"per_cm": 2185, "mostly": "Si–H stretch of SiH on three Si"}, {"per_cm": 2155, "mostly": "Si–H stretch of SiH on three Si"}, {"per_cm": 2131, "mostly": "Si–H stretch of SiH on Ge and two Si"}], "held_groups": "By PBEsol's forces in fields of ±0.1 V/Å, and with each bond as a local mode, the held bonds' stretches' summed normal intensity goes from 53 to 30 km/mol for 7 Si–H."}, "run_times": ["r²SCAN+rVV10 relaxation in VASP, after a rough warm-up in PBEsol, 2 runs (82 to 87 atoms): 776 to 852 s each on 32 vCPUs (Intel Xeon).", "r²SCAN+rVV10 force constants and dipole derivatives by finite differences in VASP, after a rough warm-up in PBEsol, 6 runs (82 to 87 atoms): 1,616 to 8,099 s each on 32 vCPUs (AMD EPYC).", "r²SCAN+rVV10 forces in two fields along the normal in VASP, after a rough warm-up in PBEsol, 2 runs (82 to 87 atoms): 462 to 979 s each on 32 vCPUs (AMD EPYC, Intel Xeon).", "rev-vdW-DF2 relaxation in VASP, after a rough warm-up in PBEsol, 2 runs (82 to 87 atoms): 658 to 980 s each on 16 vCPUs (AMD EPYC).", "rev-vdW-DF2 force constants and dipole derivatives by finite differences in VASP, after a rough warm-up in PBEsol, 3 runs (82 to 87 atoms): 5,499 to 10,445 s each on 16 vCPUs (AMD EPYC).", "rev-vdW-DF2 forces in two fields along the normal in VASP, after a rough warm-up in PBEsol, 2 runs (82 to 87 atoms): 529 to 562 s each on 16 vCPUs (AMD EPYC).", "PBEsol relaxation in VASP, after a rough warm-up in PBEsol, 2 runs (82 to 87 atoms): 338 to 452 s each on 16 vCPUs (AMD EPYC, Intel Xeon).", "PBEsol force constants and dipole derivatives by finite differences in VASP, after a rough warm-up in PBEsol, 3 runs (82 to 87 atoms): 2,432 to 5,244 s each on 16 vCPUs (AMD EPYC).", "PBEsol Born charges by perturbation theory in VASP, after a rough warm-up in PBEsol, 2 runs (82 to 87 atoms): 1,851 to 2,551 s each on 16 vCPUs (AMD EPYC).", "PBEsol forces in two fields along the normal in VASP, after a rough warm-up in PBEsol, 2 runs (82 to 87 atoms): 333 to 396 s each on 16 vCPUs (AMD EPYC)."]}